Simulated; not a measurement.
{"formula": "SrAgScSe3", "space_group": "C2/m", "property": "band gap under pressure", "method": {"name": "r²SCAN, from cells of slightly less and more volume with the shape and atoms relaxed, at 0 K", "program": "dft", "known_error": "In our tests of r²SCAN on nine mostly stiff crystals without moments, the gap's dE/d ln V was on average 1.0 eV from the measured one and its dE/dP 7 meV per GPa, though a soft crystal's error per GPa can be many times that."}, "notes": ["The remaining notes are on the crystal's structure and ground state.", "r²SCAN puts Cu's and Ag's filled d levels too high, so such a compound's gap is typically 0.6 to 1.1 eV too narrow, and can close."], "values": {"gap_slope_with_pressure_meV_per_GPa": -33.6, "gap_slope_with_log_volume_eV": 1.94, "least_direct_gap_slope_with_log_volume_eV": 1.76, "hydrostatic_bulk_modulus_GPa": 57.7}, "structure": {"cell": {"a": 17.637, "b": 4.015, "c": 8.555, "beta": 102.65}, "sites": [["Ag", "4i", 0.0267, 0, 0.712], ["Sr", "4i", 0.3663, 0, 0.9274], ["Sc", "4i", 0.3335, 0, 0.415], ["Se", "2a", 0, 0, 0], ["Se", "2d", 0, 0.5, 0.5], ["Se", "4i", 0.1745, 0, 0.3711], ["Se", "4i", 0.1831, 0, 0.8108]], "relaxed_in": "r²SCAN", "starting_structure": "a calculated one from the Open Quantum Materials Database"}, "ground_state": {"method": "r²SCAN", "program": "dft", "energy_above_hull_meV_per_atom": 37, "band_gap_eV": 0.63, "magnetic_order": "none"}, "notes_on_the_results": {"notes": ["With 2% less and more volume (steps of 0.02 in ln V), and the shape and atoms relaxed, the pressure changes by +1.21 and −1.10 GPa, which is a bulk modulus of 57.7 GPa. Each 1% of volume changes a by 0.34%, b by 0.33% and c by 0.34%, and the angles too.", "The r²SCAN gap changes by −40 meV when squeezed and by +38 meV when stretched, so dE/d ln V is 1.94 eV and dE/dP is −33.6 meV per GPa.", "The least direct gap changes by −36 meV when squeezed and by +34 meV when stretched, so its dE/d ln V is 1.76 eV and its dE/dP is −30.5 meV per GPa."]}, "run_times": {"this_property": ["r²SCAN relaxation in a fixed cell, 7 runs (12 atoms, 162 k-points): from 10 s (3 steps) to 47 s (5 steps) on 16 vCPUs, summing to 3.1 min.", "r²SCAN single point with band energies, 3 runs (12 atoms, 96 k-points, bands at 45 k-points): 9 to 11 s each on 16 vCPUs (Intel Xeon), summing to 29 s.", "Together these used 58 vCPU-minutes."]}}